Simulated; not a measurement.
{"formula": "CaCuIrO5", "space_group": "P-1", "property": "altermagnetism and spin splitting", "method": {"name": "r²SCAN+U (U = 3 eV on Cu)", "program": "dft", "known_error": "Its classing of a given order agreed with a second analysis for all 137 antiferromagnets in our tests, so it is as sure as the calculated order and structure."}, "notes": ["The values leave out spin–orbit coupling.", "The remaining notes are on the crystal's structure and ground state.", "The ground state's band edges weren't searched for again with spin–orbit coupling, so its gap with that may be too wide. The ground state's two gaps alone don't show whether spin–orbit coupling has inverted the bands.", "The magnetic orders were compared without spin–orbit coupling, which is strong on Ir, and can change which is lowest.", "r²SCAN+U can choose the wrong magnetic order, or give one to a crystal that really has none.", "Where Cu is beyond divalent, the gap and the moments can be false: r²SCAN with a U gave both to LaCuO₃, whose films are paramagnetic metals (Wang et al., arXiv:2504.07369, 2025).", "With a U, an order of the d orbitals can distort a crystal far more than it really does."], "caution": "The crystal's structure or ground state is in some doubt; see the notes after the results.", "values": {"is_altermagnet": false, "largest_spin_moment_within_a_sphere_μB": 1.01}, "structure": {"cell": {"a": 5.272, "b": 5.802, "c": 7.149, "alpha": 106.86, "beta": 94.99, "gamma": 111.86}, "sites": [["Ca", "2i", 0.3385, 0.6712, 0.2127], ["Cu", "2i", 0.3849, 0.7458, 0.7504], ["Ir", "1a", 0, 0, 0], ["Ir", "1b", 0, 0, 0.5], ["O", "2i", 0.0792, 0.7012, 0.8844], ["O", "2i", 0.1609, 0.9998, 0.2566], ["O", "2i", 0.2646, 0.8565, 0.5531], ["O", "2i", 0.2771, 0.3391, 0.6216], ["O", "2i", 0.3762, 0.2401, 0.0178]], "relaxed_in": "r²SCAN+U (U = 3 eV on Cu)", "starting_structure": "a calculated one from the Alexandria database"}, "ground_state": {"method": "r²SCAN+U", "program": "dft", "energy_above_hull_meV_per_atom": 41, "magnetic_order": "antiferromagnetic"}, "notes_on_the_results": {"notes": ["In the calculated order, spins are parallel out to 3.13 Å, and opposed in all of the Cu–Ir1 pairs at 3.29 Å and in none of the Cu–Ir2 pairs at 3.55 Å. An element's sites are numbered as they come in the structure. The real crystal's pattern can be another.", "It isn't an altermagnet, since a translation takes one spin's atoms to the other's, which makes the two spins' bands the same at every k-point. None of the orders that were searched is one.", "The remaining notes are on the crystal's structure and ground state.", "The crystal's relaxation began in space group C2/c with 16 atoms in the primitive cell, and didn't keep that symmetry.", "The crystal has moments on Ir, which has no U, and in our tests on such compounds so narrow a gap in r²SCAN+U was typically a seventh of HSE06's."]}}